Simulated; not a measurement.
{"formula": "Hf2NbAu", "space_group": "P4/mmm", "property": "relaxed structure and formation energy", "method": {"name": "r²SCAN", "program": "our DFT code", "known_error": "On alloys and other crystals with few anions or none in our tests, it missed measured formation enthalpies by 0.05 eV per atom and volumes by 1.5% on average. Its competing phases and elements may have used any of our builds. Put on one zero, their energies agreed within 0.13 meV per atom in nine of ten, but about one magnetic run in fifty ended in another state."}, "notes": ["A learned potential took the relaxation's first steps, and DFT finished it. No distortion of lower symmetry was looked for, except any that an order of spins or orbitals brings, so the crystal may be unstable against one.", "The values with spin–orbit coupling rest on a further run, with no atom moved. All the others leave it out. In our tests on six compounds, our DFT code and VASP differed by 0.01 eV per atom on average in the coupling's effect on the formation energy.", "The hull is built from a list of measured and predicted phases of these elements, in the same method. Most of those were relaxed by a learned potential and then loosely by DFT, which in a few left the potential's cell as it was.", "In our tests the cohesive energies of 22 transition metals missed by 0.4 eV per atom on average, and a compound carries its elements' errors in proportion.", "The states at the Fermi level are averaged over about 0.1 eV.", "The formation energy is relative to hcp Hf, bcc Nb and fcc Au.", "Our list of phases has no other structure of this formula, so none was compared."], "structure": {"cell": {"a": 3.41, "c": 6.703}, "sites": [["Hf", "2g", 0, 0, 0.2444], ["Nb", "1c", 0.5, 0.5, 0], ["Au", "1d", 0.5, 0.5, 0.5]], "relaxed_in": "r²SCAN", "before_relaxation": {"source": "a calculated one from the Alexandria database", "space_group": "P4/mmm", "cell": {"a": 3.429, "c": 6.699}, "sites": [["Hf", "2g", 0, 0, 0.2439], ["Nb", "1c", 0.5, 0.5, 0], ["Au", "1d", 0.5, 0.5, 0.5]]}}, "values": {"formation_energy_eV_per_atom": -0.288, "energy_above_hull_meV_per_atom": 58, "cohesive_energy_eV_per_atom": 5.93, "band_gap_eV": 0.0, "states_at_fermi_level_per_eV_per_atom": 0.88, "unenhanced_sommerfeld_coefficient_mJ_per_K2_per_mol_of_atoms": 2.06, "density_g_per_cm3": 13.78, "volume_Å3_per_atom": 19.49, "magnetic_order": "none", "formation_energy_with_spin_orbit_eV_per_atom": -0.307, "band_gap_with_spin_orbit_eV": 0.0, "states_at_fermi_level_with_spin_orbit_per_eV_per_atom": 0.88, "dimensions_of_bonding": 3, "is_polar": false, "nearest_neighbours_Å": {"Hf–Nb": 2.92, "Hf–Au": 2.96}, "neighbours": {"Hf": "4 Nb at 2.92 Å, 4 Au at 2.96 Å and 6 Hf (1 at 3.28, 4 at 3.41 and 1 at 3.43 Å)", "Nb": "8 Hf at 2.92 Å, 2 Au at 3.35 Å and 4 Nb at 3.41 Å", "Au": "8 Hf at 2.96 Å, 2 Nb at 3.35 Å and 4 Au at 3.41 Å"}, "lowest_mixture_of_other_formulas": [{"formula": "Hf2Au", "space_group": "I4/mmm", "share_of_atoms": 0.75, "formation_energy_eV_per_atom": -0.461, "structure_is_from": "the Materials Project"}, {"formula": "Nb", "share_of_atoms": 0.25}], "energy_above_that_mixture_meV_per_atom": 58}, "notes_on_the_results": {"notes": ["No lower state came from starting with parallel or opposed spins."]}, "run_times": {"relaxation_and_ground_state": ["The learned potential PET-MAD, first guess at the structure, which DFT may not use (4 atoms): 13 s on 4 vCPUs (Intel Xeon).", "Our DFT code, r²SCAN single point, 16 runs: from 5 s (4 atoms, 400 k-points, light settings) to 19 s (8 atoms, 250 k-points, spin-polarised, light settings) on 4 vCPUs (AMD EPYC), summing to 3.1 min.", "Our DFT code, r²SCAN relaxation (4 atoms, 486 k-points, 5 steps): 13 s on 4 vCPUs (AMD EPYC).", "Our DFT code, r²SCAN relaxation (4 atoms, 2,700 k-points, 6 steps): 13 s on 16 vCPUs (AMD EPYC).", "Our DFT code, r²SCAN single point with band energies (4 atoms, 512 k-points, bands at 256 k-points): 10 s on 4 vCPUs (AMD EPYC).", "Our DFT code, r²SCAN single point with density of states (4 atoms, 1,728 k-points): 14 s on 4 vCPUs (AMD EPYC).", "Our DFT code, r²SCAN+SOC single point with density of states (4 atoms, 1,728 k-points): 19 s on 16 vCPUs (AMD EPYC).", "Together these used 24 vCPU-minutes."]}}